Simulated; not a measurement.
{"formula": "ZrRh3", "space_group": "Pm-3m", "property": "the elastic constants, and the bulk, shear and Young's moduli", "method": {"name": "small strains, starting from the crystal as relaxed in SCAN", "program": "VASP 6.6.1", "run_in": "SCAN", "as_run": ["VASP strained the relaxed crystal, in SCAN."], "in_general": "The cell is strained slightly along each independent direction, its atoms are relaxed, and the elastic constants are read from the stresses, in the ground state's own method and magnetic order. The moduli are Hill's means for a dense polycrystal at 0 K. They say how a perfect crystal gives at first, and nothing of when it yields or breaks. Our DFT code, VASP or ABINIT gives the forces and stresses, and our own scripts fit the constants to them. Outside our DFT code they also relax the atoms, and they correct VASP's stress for its cutoff."}, "notes": ["VASP strained the relaxed crystal, in SCAN."], "structure": {"cell": {"a": 3.918}, "sites": [["Zr", "1a", 0, 0, 0], ["Rh", "3c", 0, 0.5, 0.5]], "relaxed_in": "SCAN", "starting_structure": "a measured one from the Crystallography Open Database"}, "values": {"bulk_modulus_in_GPa": 239, "shear_modulus_in_GPa": 128, "Young's_modulus_in_GPa": 326}, "notes_on_the_results": {"notes": ["Elastic constants in GPa (atoms relaxed under strains of about 2%): C₁₁ = 362, C₁₂ = 177, C₄₄ = 159.", "A polycrystal, by Hill's mean: bulk modulus 239 GPa, shear modulus 128 GPa, Young's modulus 326 GPa, Poisson's ratio 0.27."]}, "run_times": {"this_calculation": ["The learned potential PET-OMat, finite-difference Hessian to precondition DFT's relaxation, 2 runs (4 atoms): 1 s each on 4 vCPUs (Intel Xeon).", "VASP, SCAN relaxation in a fixed cell for the elastic constants, 2 runs (4 atoms, 19×19×19 k-mesh, 1 step): 5.9 to 7.8 min each on 32 vCPUs (Intel Xeon).", "Together these used 7.3 vCPU-hours."]}}